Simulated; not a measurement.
{"material": "amorphous SiO₂/largely crystalline HfO₂ with an oxide layer of 75% Ca and 25% Na", "family": "dipole layers between amorphous silica and largely crystalline hafnia", "design": {"dopant": "Ca", "codopant": "Na", "share": 25}, "added_cations_1e14_per_cm2": {"Ca": 5.44, "Na": 1.81}, "method": "Learned potentials made this structure. NEP89 quenched the two films, and PET-MAD relaxed them, and then, with every mass set to 25 u, melted the middle of the stack at 5000 K, held it at 3200 K for 4.5 ps, cooled it to 1400 K in 9 ps and then to 100 K, and relaxed it. r²SCAN at 500 eV (PAW, Γ point, dipole correction) then relaxed it for up to 12 steps, towards 0.12 eV/Å. Atoms tagged 0 stayed where the potentials put them, and those tagged 2 moved as one body. The undoped stacks' and crystalline oxides' values were calculated beforehand in the DFT code, with the same PAW files. A threshold shift is the vacuum step of a blank, which is the same stack with a layer of HfO₂, less this stack's.", "check_against_measurements": "This method missed its check: for six elements, differences between mean shifts were 0.32 V off, where 0.25 was allowed and predicting no change gives 0.44. That supports a large change's direction, and not its size. The other quantities are unchecked. No measured shift was compared for Ca. No measured shift was compared for Na.", "limits": "There is no silicon channel, gate metal or fixed charge, and the layer was put at the interface by hand. The potentials have no explicit long-range electrostatics. PET-MAD's energies favour large dipoles more than r²SCAN's do, so it probably exaggerates differences between layers. The slab's free faces can set its gap. The melt's height is fixed by an assumed volume for each oxide, which the added thickness mostly repeats.", "note": "This is one small glass. Its step scatters from glass to glass by 0.6 to 1.2 V, depending on the layer, so only the mean of many is a prediction. A state's shares are as the DFT code divides it among the atoms, and another division would give other shares.", "zero_of_the_shifts": "The blank only adds HfO₂ to HfO₂, which should shift nothing, yet its vacuum step lies 0.26 ± 0.05 V from that of the stack with no layer, for an unknown cause. So the zero of these shifts is unsure by about that much, and those from the blank were mostly more negative than the measured ones.", "threshold_shift_of_all_cells_V": {"mean": -1.138, "standard_error": 0.086, "cells": 128, "mean_from_the_stack_with_no_layer": -0.874}, "r2SCAN": {"vacuum_step_hafnia_less_silica_eV": -0.799, "slab_gap_eV": 3.592, "highest_filled_state_shares": {"Si": 0.01, "O": 0.92, "Hf": 0.02, "Ca": 0.03, "Na": 0.01}, "lowest_empty_state_shares": {"Si": 0.0, "O": 0.39, "Hf": 0.61, "Ca": 0.0, "Na": 0.0}, "threshold_shift_V": -0.597, "largest_force_left_eV_per_angstrom": 0.168, "dopants": {"Ca": {"effective_coordination_number": 4.48, "oxygen_bond_angstrom": 2.324, "share_of_its_oxygens_on_Si": 0.5, "share_of_its_oxygens_on_Hf": 0.59}, "Na": {"effective_coordination_number": 4.01, "oxygen_bond_angstrom": 2.442, "share_of_its_oxygens_on_Si": 0.8, "share_of_its_oxygens_on_Hf": 0.3}}, "Si_O_Si_bridges": 43, "oxygens_on_one_Si": 10, "O_O_bonds": 0}, "structure_from_the_learned_potentials": {"cell_angstrom": [10.5, 10.5, 28.0], "elements": "Si O O Si O O O O O O O O O O Si O O O O Si O Si O Si O O O Si O O Si O Si Si O O O O O Si O O Si Si Si Si Si O O O O O O Si Si O O O Si Si Si Si O O O O O O Si Si O O O O Hf O O Hf Hf O O Hf O O O O O Hf Hf O O Hf Hf O O Hf O O O O O Hf O O O Hf Hf Hf O O Hf O O O Hf O O O O O O O O Hf O Hf Hf Hf Hf O O O O O O O O Hf Hf Hf Hf O O O Ca O Ca O Ca O Ca O O Na Ca Na O O Ca", "tags": "100111110011010010000000101011011001100100010100000110010011110011111001221221222221111112221121211121212221121212221122112211212111221212221111111111111111111", "positions_angstrom": [[6.145, 4.525, 9.317], [6.033, 1.217, 6.094], [3.886, 8.082, 8.41], [2.029, 2.42, 11.258], [1.099, 8.786, 12.069], [1.332, 6.067, 11.615], [10.356, 9.947, 10.102], [6.773, 3.242, 8.493], [4.447, 2.524, 7.82], [1.002, 2.716, 5.057], [1.142, 1.286, 17.088], [7.633, 1.654, 10.392], [8.086, 0.843, 7.78], [1.787, 7.771, 9.71], [3.244, 1.565, 8.35], [6.092, 9.52, 7.626], [3.372, 7.572, 12.137], [9.304, 9.105, 7.829], [6.905, 5.936, 5.822], [1.547, 9.244, 5.661], [5.449, 5.414, 8.073], [9.769, 4.477, 8.29], [0.288, 3.91, 7.189], [2.596, 6.413, 5.784], [4.517, 0.396, 13.774], [10.462, 9.365, 5.382], [7.798, 9.534, 9.917], [6.982, 0.121, 6.796], [7.078, 7.505, 11.406], [5.107, 4.338, 10.483], [2.14, 1.703, 5.672], [0.625, 3.452, 11.286], [8.225, 6.483, 10.72], [4.805, 9.402, 8.597], [7.857, 9.764, 5.728], [9.225, 3.093, 8.933], [9.238, 5.478, 11.605], [8.753, 5.523, 7.599], [1.642, 5.239, 5.186], [7.907, 1.78, 15.061], [5.622, 3.816, 5.921], [9.032, 7.354, 5.765], [8.516, 5.862, 6.035], [5.904, 10.091, 13.772], [4.952, 2.414, 6.27], [0.414, 10.215, 11.624], [9.152, 8.893, 6.193], [4.192, 6.049, 5.764], [2.104, 0.169, 5.12], [2.278, 7.878, 5.079], [9.487, 4.816, 5.174], [2.72, 2.288, 9.736], [9.887, 0.321, 12.663], [5.515, 5.344, 6.437], [2.284, 7.912, 8.161], [5.283, 9.276, 10.143], [2.138, 6.531, 7.339], [2.01, 1.713, 7.308], [9.228, 9.022, 9.422], [1.982, 7.583, 11.365], [0.233, 5.055, 11.025], [7.889, 2.118, 8.91], [3.814, 0.082, 8.188], [1.738, 9.137, 7.264], [0.198, 5.196, 9.411], [1.56, 0.888, 11.502], [7.418, 5.44, 9.834], [2.933, 3.014, 12.398], [6.681, 9.112, 10.956], [0.465, 4.179, 5.599], [3.65, 2.209, 5.322], [9.262, 7.474, 9.956], [7.235, 10.026, 22.877], [1.987, 3.015, 22.894], [7.116, 8.228, 18.821], [1.987, 10.019, 22.882], [4.43, 6.512, 22.943], [1.949, 8.38, 18.596], [5.859, 3.015, 21.402], [9.674, 3.019, 22.94], [7.234, 3.022, 22.87], [0.614, 10.02, 21.41], [9.676, 6.522, 22.934], [1.098, 4.949, 17.161], [8.263, 9.737, 18.319], [6.604, 9.975, 12.279], [4.29, 3.136, 15.311], [5.143, 2.901, 17.012], [7.377, 4.884, 18.749], [1.987, 6.522, 22.892], [4.43, 3.01, 22.938], [0.616, 3.021, 21.419], [2.204, 4.976, 18.827], [8.477, 6.762, 18.505], [10.0, 4.77, 21.125], [4.614, 10.087, 17.758], [2.023, 8.267, 20.93], [3.888, 4.453, 17.776], [5.976, 9.974, 19.369], [3.275, 9.932, 19.218], [7.271, 8.269, 20.925], [10.02, 6.314, 17.252], [9.998, 8.271, 21.119], [6.033, 6.395, 19.285], [2.026, 4.772, 20.937], [8.529, 8.27, 22.507], [3.279, 1.262, 22.515], [7.438, 1.09, 18.763], [0.827, 6.509, 19.28], [7.273, 4.777, 20.921], [2.073, 1.15, 18.824], [4.43, 10.012, 22.941], [9.0, 6.087, 15.567], [9.676, 10.02, 22.933], [8.526, 1.27, 22.504], [7.27, 1.27, 20.919], [0.49, 3.384, 15.238], [6.342, 5.086, 16.916], [9.998, 1.273, 21.12], [4.743, 1.263, 21.119], [0.763, 10.034, 19.233], [7.089, 2.84, 16.054], [4.748, 4.766, 21.128], [3.279, 8.262, 22.516], [6.389, 3.072, 19.068], [4.681, 6.413, 17.14], [8.526, 4.77, 22.507], [7.63, 4.673, 15.156], [5.861, 10.016, 21.408], [1.224, 3.081, 19.138], [7.035, 0.528, 14.54], [3.089, 9.1, 16.841], [2.023, 1.275, 20.931], [4.747, 8.264, 21.125], [9.037, 4.397, 17.719], [7.236, 6.521, 22.886], [3.79, 1.588, 17.877], [0.617, 6.52, 21.416], [5.865, 6.516, 21.413], [3.282, 4.763, 22.521], [10.432, 2.919, 17.043], [3.758, 6.463, 15.438], [5.682, 8.247, 17.378], [3.265, 6.793, 18.539], [10.034, 10.196, 17.167], [6.091, 0.954, 17.248], [5.327, 6.732, 12.915], [8.154, 2.938, 13.904], [2.444, 4.441, 15.175], [9.279, 1.342, 15.751], [4.927, 2.645, 13.216], [0.492, 8.081, 17.152], [5.613, 8.583, 14.266], [3.268, 4.765, 9.22], [3.383, 8.669, 14.587], [0.644, 1.411, 14.306], [6.342, 5.091, 13.865], [9.144, 1.8, 18.31], [8.99, 2.245, 11.917]]}, "structure_after_r2SCAN": {"cell_angstrom": [10.5, 10.5, 28.0], "elements": "Si O O Si O O O O O O O O O O Si O O O O Si O Si O Si O O O Si O O Si O Si Si O O O O O Si O O Si Si Si Si Si O O O O O O Si Si O O O Si Si Si Si O O O O O O Si Si O O O O Hf O O Hf Hf O O Hf O O O O O Hf Hf O O Hf Hf O O Hf O O O O O Hf O O O Hf Hf Hf O O Hf O O O Hf O O O O O O O O Hf O Hf Hf Hf Hf O O O O O O O O Hf Hf Hf Hf O O O Ca O Ca O Ca O Ca O O Na Ca Na O O Ca", "tags": "100111110011010010000000101011011001100100010100000110010011110011111001221221222221111112221121211121212221121212221122112211212111221212221111111111111111111", "positions_angstrom": [[6.128, 4.506, 9.314], [6.033, 1.217, 6.094], [3.886, 8.082, 8.41], [1.95, 2.341, 11.245], [1.306, 8.674, 12.041], [1.242, 5.975, 11.638], [10.43, 9.768, 10.074], [6.697, 3.112, 8.68], [4.447, 2.524, 7.82], [1.002, 2.716, 5.057], [0.612, 0.531, 16.71], [7.926, 1.584, 10.487], [8.086, 0.843, 7.78], [1.732, 7.645, 9.654], [3.244, 1.565, 8.35], [6.092, 9.52, 7.626], [3.439, 7.216, 11.862], [9.304, 9.105, 7.829], [6.905, 5.936, 5.822], [1.547, 9.244, 5.661], [5.449, 5.414, 8.073], [9.769, 4.477, 8.29], [0.288, 3.91, 7.189], [2.596, 6.413, 5.784], [4.258, -0.362, 13.848], [10.462, 9.365, 5.382], [7.815, 9.467, 9.981], [6.982, 0.121, 6.796], [7.037, 7.368, 11.312], [5.05, 4.532, 10.472], [2.14, 1.703, 5.672], [0.576, 3.374, 11.286], [8.226, 6.406, 10.67], [4.805, 9.402, 8.597], [7.857, 9.764, 5.728], [9.204, 3.095, 8.846], [9.189, 5.418, 11.601], [8.753, 5.523, 7.599], [1.642, 5.239, 5.186], [7.397, 1.02, 14.934], [5.622, 3.816, 5.921], [9.032, 7.354, 5.765], [8.516, 5.862, 6.035], [5.663, 9.37, 13.72], [4.952, 2.414, 6.27], [0.448, 10.009, 11.599], [9.152, 8.893, 6.193], [4.192, 6.049, 5.764], [2.104, 0.169, 5.12], [2.278, 7.878, 5.079], [9.487, 4.816, 5.174], [2.709, 2.229, 9.756], [9.882, -0.138, 12.697], [5.515, 5.344, 6.437], [2.284, 7.912, 8.161], [5.286, 9.25, 10.121], [2.138, 6.531, 7.339], [2.01, 1.713, 7.308], [9.217, 8.948, 9.416], [1.995, 7.403, 11.264], [0.163, 4.957, 11.031], [7.945, 2.066, 8.991], [3.814, 0.082, 8.188], [1.738, 9.137, 7.264], [0.196, 5.152, 9.426], [1.424, 0.833, 11.494], [7.454, 5.337, 9.786], [2.87, 2.882, 12.405], [6.653, 8.982, 10.956], [0.465, 4.179, 5.599], [3.65, 2.209, 5.322], [9.248, 7.383, 9.889], [6.649, 9.251, 22.513], [1.401, 2.24, 22.53], [6.559, 7.476, 18.458], [1.402, 9.244, 22.518], [3.845, 5.737, 22.579], [1.373, 7.622, 18.221], [5.274, 2.24, 21.039], [9.089, 2.244, 22.576], [6.649, 2.247, 22.506], [0.029, 9.245, 21.046], [9.09, 5.747, 22.57], [0.548, 4.186, 16.769], [7.706, 8.988, 17.973], [6.441, 9.773, 12.305], [3.767, 2.401, 15.108], [4.57, 2.123, 16.819], [6.857, 4.129, 18.42], [1.401, 5.747, 22.529], [3.845, 2.235, 22.574], [0.031, 2.246, 21.055], [1.614, 4.208, 18.47], [7.916, 5.989, 18.139], [9.414, 3.995, 20.761], [4.028, 9.328, 17.441], [1.438, 7.492, 20.566], [3.367, 3.69, 17.583], [5.407, 9.18, 19.02], [2.687, 9.157, 18.888], [6.686, 7.494, 20.561], [9.483, 5.567, 16.894], [9.412, 7.496, 20.755], [5.479, 5.632, 18.924], [1.44, 3.997, 20.573], [7.944, 7.495, 22.143], [2.693, 0.487, 22.152], [6.909, 0.34, 18.434], [0.22, 5.733, 18.901], [6.687, 4.003, 20.557], [1.475, 0.38, 18.481], [3.844, 9.237, 22.577], [8.462, 5.35, 15.2], [9.09, 9.245, 22.569], [7.94, 0.495, 22.14], [6.684, 0.496, 20.555], [0.061, 2.619, 14.754], [5.799, 4.345, 16.634], [9.413, 0.498, 20.756], [4.158, 0.488, 20.755], [0.172, 9.269, 18.857], [6.546, 2.063, 15.902], [4.163, 3.991, 20.764], [2.693, 7.487, 22.152], [5.83, 2.321, 18.753], [4.13, 5.638, 16.911], [7.941, 3.995, 22.144], [7.067, 3.936, 14.991], [5.275, 9.241, 21.044], [0.638, 2.316, 18.764], [6.765, -0.437, 14.725], [2.518, 8.34, 16.499], [1.437, 0.5, 20.567], [4.161, 7.489, 20.761], [8.461, 3.638, 17.261], [6.651, 5.746, 22.523], [3.195, 0.813, 17.578], [0.032, 5.746, 21.052], [5.28, 5.741, 21.049], [2.696, 3.988, 22.157], [9.94, 2.203, 16.62], [3.251, 5.709, 15.206], [5.118, 7.485, 17.023], [2.668, 6.033, 18.241], [9.45, 9.456, 16.792], [5.498, 0.2, 17.0], [5.23, 5.98, 12.352], [7.397, 2.105, 13.693], [2.048, 3.755, 14.621], [8.873, 0.776, 15.452], [4.818, 2.073, 13.205], [-0.095, 7.341, 16.786], [5.454, 7.792, 13.856], [3.201, 4.867, 9.186], [3.215, 7.884, 14.276], [0.787, 0.49, 14.442], [5.815, 4.315, 13.65], [8.601, 1.077, 17.967], [9.118, 1.918, 12.287]]}, "run_times": ["melt and quench of 2 cells with the learned potential PET-MAD, 64 runs (159 atoms): 2,047 to 5,089 s each on 4 vCPUs (AMD EPYC, Intel Xeon).", "r²SCAN relaxation, 128 runs (159 atoms): 94 to 1,174 s each on 16 vCPUs (AMD EPYC, Intel Xeon).", "HSE06 single point, 4 runs (159 atoms): 416 to 817 s each on 16 vCPUs (AMD EPYC, Intel Xeon)."]}